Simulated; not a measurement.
{"subject": "A step of wet etching: the Si–O bond of Si(CH₂SiH₃)(OH)₂–OSiH₃, attacked in water by OH⁻, with 3 further water molecules", "context": "The cluster is a free molecule that stands for one site of a low-k film or a silane's monolayer, with no lattice to hold it. The etchant is met in TMAH, KOH and ammonia baths. Clusters and etchants are crossed systematically, so this needn't be a workable etch, and one step's rate isn't a film's etch rate.", "cluster_smiles": "O[Si:1](O)(C[SiH3])[O:2][SiH3]", "etchant_smiles": "[OH-:3]", "numbered_atoms": "1 is the centre, 2 leaves it, and 3 or an atom like it attacks. Protons on N, O, S and halogens are free to move, so the names are of the starting forms.", "total_charge": -1, "method": {"search": "A learned potential (OrbMol-v2), with a correction for the solvent that we fitted to DFT, searched at random for the complexes, intermediates and saddles, with protons passing directly or by way of the other molecules. It kept only paths on which the named etchant breaks the named bond, though a water may bind the centre too, and which leave the cluster's other bonds whole. So an attack by another of the molecules, on another bond or on a capping group may be faster. Most of that search ran on a quicker network that we taught to copy the potential, which then refined the lowest. All structures are closed shells, so no path by way of radicals, or of the solid's own electrons and holes, was searched.", "structures_and_vibrations": "B3LYP-D4 in PySCF, in a C-PCM continuum of water with SMD's radii (but at least 2 Å for metals), then converged the lowest candidates, followed each saddle downhill to both its ends by relaxations in short steps, and gave the vibrations, by differences of its forces. Its basis is def2-SVP on H to F, and def2-TZVP on heavier atoms without the main groups' f functions, with diffuse functions on N, chalcogens and halogens. Every structure, vibration and energy here is from DFT or beyond. ", "energies": "Final energies are single points by PySCF, in the def2-TZVPD basis with density fitting, in SMD's continuum of water at 25 °C, with SMD18's radii for Br and I and at least 2 Å for each metal. Elements past Kr have def2's scalar-relativistic core potentials, and there is no other relativity, no spin–orbit coupling and no counterpoise correction. The second continuum is C-PCM, with 1.2 times the van der Waals radii (1.32 Å for H, and at least 2.4 Å for metals) and no surface tensions. The values in a vacuum are on the same structures. There most ions with two or more negative charges don't bind their last electrons, which only the basis holds in. CCSD(T) is a composite estimate of its basis limit in a vacuum, with ωB97M-V's solvation energy added: Hartree–Fock in quadruple zeta, MP2's correlation extrapolated from triple and quadruple zeta (both by PySCF), and Psi4's DLPNO-CCSD(T) less its local MP2 in triple zeta, with its normal cut-offs, but for a tight one on pairs and looser ones on triples. The bases are jun-cc-pV(n+d)Z for H, B to F and Al to Cl, cc-pwCVnZ for the d block, and aug-cc-pwCVnZ less its highest diffuse shell for the heavier p block, with core potentials from Cu on. The d block's outer cores and the heavier p block's d shells are correlated, and other cores are frozen. On 14 small reactions of ours, the local approximation was 0.014 eV (0.6% of their mean size) from canonical CCSD(T) on average, and at most 0.04 eV (3%), and bound every complex a little too weakly.", "charges_and_bond_orders": "Charges, Wiberg's bond orders (both in intrinsic atomic orbitals) and frontier levels are ωB97M-V's in SMD. Atoms are numbered by their lines in that point's own structure, and angles are in degrees.", "free_energies": "A free energy adds to each method's energy the zero-point and thermal terms of a rigid rotor and harmonic oscillator, with Grimme's free-rotor entropy for soft modes, at 1 mol/L. Each state is the lowest arrangement that was found for it, with no symmetry number or entropy of conformers, so values are for one bond. Changes of conformer and of hydrogen bonds, the moves of protons away from an intermediate's centre or within the reactants' and products' complexes, and a metal's uptake of water are all taken to be fast.", "barriers_and_rates": "The barrier is the largest rise in free energy along the path, from the separate reactants, their complex, or any intermediate that is reached before that rise's top. B3LYP-D4, with estimated thermal terms, judges which minima off the path are so reached. But where such a minimum seemed deep enough to raise the barrier, and its way in lay within about 30 kJ/mol of that top, ωB97M-V at 25 °C settles it for all methods. Every method's barrier is along the path that is lowest by ωB97M-V, which needn't be its own lowest. Rates are Eyring's, with no tunnelling or recrossing. The continuum is that of pure water at 25 °C at every temperature, which is a rough stand-in for a hot or concentrated bath, and its own entropy is counted in the energy. Bringing molecules together costs a gas's entropy here, so a barrier from the separate reactants probably grows too fast with temperature, by roughly 15 kJ/mol in 100 K, and these rates give no reliable activation energy."}, "known_errors": "These calculations missed their check against measurements, in every method. On 31 measured rates of molecules in water, ωB97M-V's barriers are 13 kJ/mol (17%) off on average, which is over a hundredfold in rate. It orders 49 of 53 clearly different pairs of molecules' rates rightly, but its differences are about as far off as the measured ones are large. Against 19 etch rates of Si, Ge and their compounds, each taken as one site's barrier, it's 27 kJ/mol (30%) off, and orders only 16 of 21 clear pairs rightly, so it doesn't predict selectivities. Its 22 activation energies are 30 kJ/mol (51%) too low on average. No molecule tested an oxidation, fluoride's attack on Si, or any bond of Si or Ge but Si–O, and nothing tested HfO₂, ZrO₂, a low-k film or any III–V compound but AlN. For Si–O bonds, ωB97M-V's barriers are 13 kJ/mol (19%) too high on average for four methylsiloxanes with H₃O⁺ and OH⁻, but 30 (30%) too low against six etch rates of silica. Water's own path also runs in such a bath, so a barrier above water's doesn't mean that this etchant slows the step. In our own tests, three new searches in place of the one, with an earlier and less thorough way of following them up, moved 102 barriers by 4 kJ/mol (6%) on average, 13 of them by over 10, and by at most 26. Converging and vibrating the structures again in a triple-zeta basis on every atom moved 21 smaller cases' barriers by 1.2 kJ/mol (1.4%) on average, and by at most 4. The forces leave out the grid's response. Adding it, on a finer grid, moved 34 structures' free energies by 0.3 kJ/mol on average (0.4% of a typical barrier), and by at most 3.", "separate_reactants": {"about": "The zero of every level is the cluster alone at 1 mol/L, and the etchant together with its waters at 1 mol/L, each in the continuum.", "cluster": {"centre": "Si2", "centre's_charge": 1.86, "centre's_neighbours": [{"atoms": "Si2–O6", "group": "O(Si), which leaves", "length_ang": 1.63, "bond_order": 0.72, "charge": -1.02, "hydrogen_bonds_accepted": 0}, {"atoms": "Si2–O1", "group": "OH", "length_ang": 1.647, "bond_order": 0.75, "charge": -0.91, "hydrogen_bonds_accepted": 0, "angle_from_the_leaving_atom": 110}, {"atoms": "Si2–O3", "group": "OH", "length_ang": 1.649, "bond_order": 0.75, "charge": -0.91, "hydrogen_bonds_accepted": 0, "angle_from_the_leaving_atom": 103}, {"atoms": "Si2–C4", "group": "CH₂(Si)", "length_ang": 1.844, "bond_order": 0.77, "charge": -1.15, "angle_from_the_leaving_atom": 112}], "highest_filled_eV": -10.76, "lowest_empty_eV": 0.75}, "etchant_with_its_waters": {"molecules": "OH⁻ + 3 H₂O", "highest_filled_eV": -9.85}}, "mechanism": "associative: the centre takes a new group, and the bond breaks afterwards", "lowest_path_found": [{"point": "the reactants' complex", "molecules": "Si₃CH₉O₃⁻ + 4 H₂O", "free_energy_at_25_C_kJ_per_mol": {"ωB97M-V": -17.7, "PBE0-D3(BJ)": -18.7, "r²SCAN-D4": -21.6, "LC-ωPBE-D3(BJ)": -14.5, "ωB97M-V in C-PCM": -17.7}, "energy_without_thermal_terms_by_ωB97M-V_kJ_per_mol": -85.5, "centre": "Si2", "centre's_charge": 1.78, "centre's_neighbours": [{"atoms": "Si2–O6", "group": "O(Si), which leaves", "length_ang": 1.668, "bond_order": 0.66, "charge": -1.02, "hydrogen_bonds_accepted": 0}, {"atoms": "Si2–O1", "group": "O", "length_ang": 1.602, "bond_order": 0.9, "charge": -1.03, "hydrogen_bonds_accepted": 3, "angle_from_the_leaving_atom": 110}, {"atoms": "Si2–O3", "group": "OH", "length_ang": 1.659, "bond_order": 0.74, "charge": -0.94, "hydrogen_bonds_accepted": 0, "angle_from_the_leaving_atom": 106}, {"atoms": "Si2–C4", "group": "CH₂(Si)", "length_ang": 1.861, "bond_order": 0.75, "charge": -1.13, "angle_from_the_leaving_atom": 107}]}, {"point": "saddle 1", "what": "Between the two ends of its descents, Si2–O8 forms.", "unstable_mode_per_cm": "175i", "that_mode_mostly_changes": ["Si2–O8"], "free_energy_at_25_C_kJ_per_mol": {"ωB97M-V": 46.1, "PBE0-D3(BJ)": 51.6, "r²SCAN-D4": 42.4, "LC-ωPBE-D3(BJ)": 54.9, "ωB97M-V in C-PCM": 39.3}, "energy_without_thermal_terms_by_ωB97M-V_kJ_per_mol": -33.2, "centre": "Si2", "centre's_charge": 1.78, "centre's_neighbours": [{"atoms": "Si2–O6", "group": "O(Si), which leaves", "length_ang": 1.692, "bond_order": 0.62, "charge": -1.03, "hydrogen_bonds_accepted": 0}, {"atoms": "Si2–O1", "group": "OH", "length_ang": 1.662, "bond_order": 0.73, "charge": -0.89, "hydrogen_bonds_accepted": 1, "angle_from_the_leaving_atom": 98}, {"atoms": "Si2–O3", "group": "OH", "length_ang": 1.67, "bond_order": 0.72, "charge": -0.91, "hydrogen_bonds_accepted": 0, "angle_from_the_leaving_atom": 96}, {"atoms": "Si2–C4", "group": "CH₂(Si)", "length_ang": 1.863, "bond_order": 0.76, "charge": -1.11, "angle_from_the_leaving_atom": 100}, {"atoms": "Si2–O8", "group": "OH", "length_ang": 2.348, "bond_order": 0.22, "charge": -0.9, "hydrogen_bonds_accepted": 2, "angle_from_the_leaving_atom": 173}]}, {"point": "intermediate 1", "what": "an adduct", "molecules": "Si₃CH₁₁O₄⁻ + 3 H₂O", "free_energy_at_25_C_kJ_per_mol": {"ωB97M-V": 22.1, "PBE0-D3(BJ)": 29.7, "r²SCAN-D4": 21.7, "LC-ωPBE-D3(BJ)": 31.1, "ωB97M-V in C-PCM": 16.8}, "energy_without_thermal_terms_by_ωB97M-V_kJ_per_mol": -65.2, "centre": "Si2", "centre's_charge": 1.76, "centre's_neighbours": [{"atoms": "Si2–O6", "group": "O(Si), which leaves", "length_ang": 1.786, "bond_order": 0.52, "charge": -1.05, "hydrogen_bonds_accepted": 0}, {"atoms": "Si2–O1", "group": "OH", "length_ang": 1.707, "bond_order": 0.67, "charge": -0.87, "hydrogen_bonds_accepted": 1, "angle_from_the_leaving_atom": 89}, {"atoms": "Si2–O3", "group": "OH", "length_ang": 1.715, "bond_order": 0.65, "charge": -0.89, "hydrogen_bonds_accepted": 1, "angle_from_the_leaving_atom": 88}, {"atoms": "Si2–C4", "group": "CH₂(Si)", "length_ang": 1.891, "bond_order": 0.73, "charge": -1.1, "angle_from_the_leaving_atom": 93}, {"atoms": "Si2–O11", "group": "OH", "length_ang": 1.801, "bond_order": 0.53, "charge": -0.91, "hydrogen_bonds_accepted": 1, "angle_from_the_leaving_atom": 172}]}, {"point": "saddle 2", "what": "Between the two ends of its descents, Si2–O6 breaks.", "unstable_mode_per_cm": "174i", "that_mode_mostly_changes": ["Si2–O6"], "free_energy_at_25_C_kJ_per_mol": {"ωB97M-V": 34.8, "PBE0-D3(BJ)": 42.3, "r²SCAN-D4": 35.4, "LC-ωPBE-D3(BJ)": 45.0, "ωB97M-V in C-PCM": 32.5}, "energy_without_thermal_terms_by_ωB97M-V_kJ_per_mol": -48.7, "centre": "Si2", "centre's_charge": 1.78, "centre's_neighbours": [{"atoms": "Si2–O6", "group": "O(Si), which leaves", "length_ang": 2.287, "bond_order": 0.23, "charge": -1.06, "hydrogen_bonds_accepted": 1}, {"atoms": "Si2–O1", "group": "OH", "length_ang": 1.692, "bond_order": 0.67, "charge": -0.94, "hydrogen_bonds_accepted": 0, "angle_from_the_leaving_atom": 173}, {"atoms": "Si2–O3", "group": "OH", "length_ang": 1.677, "bond_order": 0.69, "charge": -0.89, "hydrogen_bonds_accepted": 1, "angle_from_the_leaving_atom": 78}, {"atoms": "Si2–C4", "group": "CH₂(Si)", "length_ang": 1.86, "bond_order": 0.77, "charge": -1.1, "angle_from_the_leaving_atom": 88}, {"atoms": "Si2–O8", "group": "OH", "length_ang": 1.677, "bond_order": 0.7, "charge": -0.87, "hydrogen_bonds_accepted": 1, "angle_from_the_leaving_atom": 79}]}, {"point": "the products' complex", "molecules": "Si₂CH₈O₃ + SiH₃O⁻ + 3 H₂O", "free_energy_at_25_C_kJ_per_mol": {"ωB97M-V": -10.0, "PBE0-D3(BJ)": -13.5, "r²SCAN-D4": -20.5, "LC-ωPBE-D3(BJ)": -1.9, "ωB97M-V in C-PCM": -18.2}, "energy_without_thermal_terms_by_ωB97M-V_kJ_per_mol": -87.0, "centre": "Si2", "centre's_charge": 1.81, "centre's_neighbours": [{"atoms": "Si2–O6", "group": "O(Si), which leaves", "length_ang": 3.544, "bond_order": 0, "charge": -1.03, "hydrogen_bonds_accepted": 3}, {"atoms": "Si2–O1", "group": "OH", "length_ang": 1.651, "bond_order": 0.76, "charge": -0.95, "hydrogen_bonds_accepted": 0}, {"atoms": "Si2–O3", "group": "OH", "length_ang": 1.654, "bond_order": 0.74, "charge": -0.95, "hydrogen_bonds_accepted": 0}, {"atoms": "Si2–C4", "group": "CH₂(Si)", "length_ang": 1.849, "bond_order": 0.79, "charge": -1.12}, {"atoms": "Si2–O9", "group": "OH", "length_ang": 1.643, "bond_order": 0.77, "charge": -0.96, "hydrogen_bonds_accepted": 0}]}], "barrier": {"at_25_C_kJ_per_mol": {"ωB97M-V": 63.8, "PBE0-D3(BJ)": 70.2, "r²SCAN-D4": 63.9, "LC-ωPBE-D3(BJ)": 69.5, "ωB97M-V in C-PCM": 57.0}, "range_over_the_methods_kJ_per_mol": 13.2, "that_range_as_percent_of_ωB97M-V's_barrier": 21, "by_ωB97M-V_it_runs": "from the reactants' complex to saddle 1", "its_parts_by_ωB97M-V_kJ_per_mol": {"energy_in_a_vacuum": 28.3, "the_continuum": 24.0, "zero_point_energy": 2.8, "thermal_enthalpy": -6.0, "minus_T_times_entropy": 14.7}, "the_same_rise_by_the_structures'_B3LYP-D4_kJ_per_mol": 77.5}, "rates": [{"celsius": 25, "barrier_by_ωB97M-V_kJ_per_mol": 63.8, "log10_of_the_rate_per_second_with_1_mol_per_L_of_etchant": {"ωB97M-V": 1.6, "PBE0-D3(BJ)": 0.5, "r²SCAN-D4": 1.6, "LC-ωPBE-D3(BJ)": 0.6, "ωB97M-V in C-PCM": 2.8}, "log10_of_the_dilute_rate_constant_from_the_separate_reactants_by_ωB97M-V_L_per_mol_s": 4.7}, {"celsius": 80, "barrier_by_ωB97M-V_kJ_per_mol": 65.8, "log10_of_the_rate_per_second_with_1_mol_per_L_of_etchant": {"ωB97M-V": 3.1, "PBE0-D3(BJ)": 2.2, "r²SCAN-D4": 3.1, "LC-ωPBE-D3(BJ)": 2.3, "ωB97M-V in C-PCM": 4.1}}], "net_reaction": {"about": "That bond's reaction with the neutral reagent, between separate molecules in the continuum with no explicit water, each at 1 mol/L but for water, which is pure. Against eight measured equilibria, ωB97M-V's net reactions are 28 kJ/mol (109%) too favourable for the four in which HF replaces a borate's OH, and 6 (47%) off on average for the rest.", "smiles": "O + O[Si](O)(C[SiH3])O[SiH3] >> O[SiH3] + O[Si](O)(O)C[SiH3]", "free_energy_at_25_C_kJ_per_mol": {"ωB97M-V": 6.5, "PBE0-D3(BJ)": 7.8, "r²SCAN-D4": 5.8, "LC-ωPBE-D3(BJ)": 9.8, "CCSD(T)": 8.6, "ωB97M-V in C-PCM": 6.5}, "energy_without_thermal_terms_by_ωB97M-V_kJ_per_mol": 21.8}, "starts_in_the_search": 9960, "series": ["Si(OH)₂R–OSiH₃, in which what changes is the group R on the centre", "Si(CH₂SiH₃)(OH)₂–OSiH₃ with each etchant"], "structures_ang": {"the separate cluster": ["O -1.014 1.375 -1.493", "Si -0.791 0.873 0.060", "O -1.756 1.722 1.092", "C -1.087 -0.947 0.074", "Si -0.085 -1.966 -1.141", "O 0.716 1.238 0.562", "Si 2.195 0.814 1.136", "H -0.946 2.319 -1.699", "H -2.714 1.701 0.945", "H -0.874 -1.316 1.093", "H -2.158 -1.138 -0.118", "H 1.363 -1.646 -1.023", "H -0.506 -1.691 -2.538", "H -0.257 -3.418 -0.878", "H 2.598 1.795 2.171", "H 2.138 -0.544 1.731", "H 3.178 0.829 0.027"], "the reactants' complex": ["O 0.434 -0.498 0.709", "Si -0.193 0.918 0.297", "O 0.616 2.206 0.959", "C -1.978 1.125 0.780", "Si -3.159 -0.188 0.171", "O -0.109 1.112 -1.357", "Si 0.445 0.416 -2.731", "O -0.454 -1.651 2.927", "O 3.027 -0.735 0.450", "O 3.336 1.970 0.535", "O -0.152 -2.669 -0.713", "H -0.120 -1.204 2.094", "H 1.596 2.202 0.826", "H -2.334 2.104 0.413", "H -2.043 1.155 1.882", "H -2.837 -1.518 0.754", "H -3.110 -0.319 -1.310", "H -4.564 0.133 0.545", "H -0.597 -0.453 -3.334", "H 1.660 -0.399 -2.476", "H 0.784 1.490 -3.698", "H -1.350 -1.938 2.702", "H 3.179 -1.100 -0.434", "H 2.021 -0.683 0.542", "H 3.332 0.980 0.449", "H 3.579 2.297 -0.344", "H -1.054 -2.911 -0.459", "H 0.045 -1.843 -0.182"], "saddle 1": ["O -1.358 -0.934 -0.615", "Si 0.226 -0.447 -0.489", "O 0.890 -0.373 1.041", "C 0.896 0.657 -1.831", "Si 2.562 1.404 -1.433", "O 0.945 -1.919 -0.917", "Si 1.835 -3.076 -0.189", "O -0.757 1.508 0.361", "O -1.928 1.208 2.672", "O -2.443 -1.457 1.988", "O -2.987 1.314 -0.868", "H -2.028 -0.222 -0.729", "H 0.549 0.416 1.493", "H 1.018 0.044 -2.741", "H 0.199 1.475 -2.069", "H 3.557 0.351 -1.098", "H 3.098 2.177 -2.586", "H 2.472 2.332 -0.275", "H 2.079 -4.160 -1.174", "H 3.152 -2.555 0.266", "H 1.136 -3.660 0.986", "H -0.237 2.305 0.190", "H -1.429 1.392 1.806", "H -1.266 1.303 3.373", "H -2.286 -0.543 2.320", "H -2.072 -1.428 1.083", "H -3.693 1.337 -0.206", "H -2.130 1.549 -0.359"], "intermediate 1": ["O 0.578 1.031 -1.089", "Si 0.080 -0.351 -0.219", "O -0.530 -0.262 1.381", "C 0.188 -2.060 -1.020", "Si -0.522 -3.420 0.038", "O -1.583 -0.064 -0.803", "Si -2.213 0.473 -2.197", "O 2.864 1.668 1.705", "O -0.466 3.322 0.176", "O 0.264 2.094 2.635", "O 1.742 -0.421 0.474", "H 1.530 1.195 -1.018", "H -1.497 -0.201 1.368", "H 1.234 -2.327 -1.245", "H -0.371 -2.071 -1.971", "H -0.463 -4.744 -0.644", "H -1.948 -3.168 0.378", "H 0.226 -3.559 1.318", "H -3.633 0.036 -2.291", "H -2.202 1.959 -2.305", "H -1.500 -0.062 -3.393", "H 3.125 2.301 1.019", "H -0.264 3.024 1.090", "H -0.152 2.568 -0.369", "H 1.224 2.076 2.416", "H -0.053 1.232 2.276", "H 2.472 0.892 1.208", "H 1.869 -1.161 1.083"], "saddle 2": ["O -1.730 0.620 1.751", "Si -0.389 0.274 0.777", "O -0.965 0.957 -0.642", "C 0.914 1.197 1.732", "Si 1.238 2.935 1.122", "O 1.234 -0.312 -0.722", "Si 2.839 -0.421 -0.658", "O -0.445 -1.397 0.893", "O -2.816 -2.615 0.215", "O -0.046 -1.724 -2.654", "O -2.742 -0.841 -1.952", "H -2.587 0.336 1.401", "H -0.276 0.861 -1.323", "H 0.573 1.282 2.778", "H 1.868 0.649 1.752", "H 2.322 3.580 1.911", "H 0.017 3.772 1.267", "H 1.641 2.964 -0.306", "H 3.322 -1.259 0.486", "H 3.524 0.901 -0.504", "H 3.401 -1.043 -1.897", "H 0.240 -1.773 0.314", "H -3.472 -2.420 0.901", "H -1.974 -2.222 0.549", "H -0.983 -1.491 -2.498", "H 0.448 -1.214 -1.958", "H -2.894 -1.488 -1.226", "H -2.260 -0.110 -1.510"], "the products' complex": ["O 2.142 0.240 0.606", "Si 1.282 0.196 -0.802", "O 0.317 1.533 -0.925", "C 2.475 0.224 -2.215", "Si 1.761 0.136 -3.943", "O -1.344 -1.244 1.093", "Si -2.364 -2.437 1.465", "O -0.763 2.269 2.950", "O 0.364 -1.165 -0.865", "O 0.520 -0.246 2.722", "O -1.889 1.255 0.671", "H -1.240 2.021 2.120", "H -0.521 1.521 -0.400", "H 3.073 1.150 -2.142", "H 3.180 -0.617 -2.094", "H 0.842 1.274 -4.205", "H 2.842 0.184 -4.963", "H 1.001 -1.124 -4.149", "H -2.132 -2.982 2.838", "H -2.252 -3.598 0.528", "H -3.794 -2.000 1.424", "H -0.172 2.992 2.691", "H -0.322 -1.270 -0.127", "H -1.791 0.258 0.837", "H 0.151 0.641 2.926", "H -0.201 -0.681 2.182", "H -2.787 1.397 0.338", "H 1.619 0.075 1.438"]}, "run_times": ["search by a learned potential (OrbMol-v2) plus a model of solvation (28 atoms): 704 s on 32 vCPUs (Intel Xeon).", "convergence of saddles, with the descents to their ends, by B3LYP-D4 in C-PCM water, in PySCF, 2 runs (28 atoms): 554 to 614 s each on 8 vCPUs (AMD EPYC, Intel Xeon).", "relaxation of the lowest candidates by B3LYP-D4 in C-PCM water, in PySCF, 4 runs (17 to 28 atoms): 210 to 586 s each on 8 vCPUs (AMD EPYC, Intel Xeon).", "vibrations by B3LYP-D4 in C-PCM water, in PySCF, 6 runs (17 to 28 atoms): 221 to 1,130 s each on 16 vCPUs (AMD EPYC, Intel Xeon).", "search by a learned potential (OrbMol-v2) plus a model of solvation, 3 runs (11 to 17 atoms): 36 to 298 s each on 16 vCPUs (AMD EPYC).", "relaxation of the lowest candidates by B3LYP-D4 in C-PCM water, in PySCF, 4 runs (3 to 14 atoms): 17 to 429 s each on 4 vCPUs (AMD EPYC).", "vibrations by B3LYP-D4 in C-PCM water, in PySCF, 4 runs (3 to 14 atoms): 7 to 440 s each on 4 vCPUs (AMD EPYC).", "search by a learned potential (OrbMol-v2) plus a model of solvation, 2 runs (3 to 6 atoms): 10 to 18 s each on 4 vCPUs (AMD EPYC).", "def2-TZVPD single points in PySCF, in four functionals in SMD water, and in ωB97M-V also in C-PCM and a vacuum, 10 runs (3 to 28 atoms): 18 to 1,349 s each on 4 vCPUs (AMD EPYC)."]}